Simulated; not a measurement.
{"formula": "Ag2O3", "space_group": "Fdd2", "property": "Seebeck coefficient against doping and temperature", "of": {"carriers": "electrons"}, "method": {"name": "Boltzmann equation at a constant relaxation time, on HSE06's bands with spin–orbit coupling, as our own script fitted them to its levels and r²SCAN's", "program": "The DFT code and BoltzTraP2 26.3.1", "known_error": "In our tests on 16 doped crystals with gaps under 1 eV in r²SCAN, it missed 66 measured coefficients by 20 μV/K in the median, and nine in ten by under 70."}, "notes": ["BoltzTraP2 interpolated the bands from 234 k-points that symmetry leaves distinct, and misses further points near the edges by about 1 meV.", "Each mass is that of one parabolic band with as many electrons and the same conductivity or Seebeck coefficient.", "The values without an axis are for grains of all orientations side by side.", "While one sign of carrier conducts, the coefficient depends on how the relaxation time changes with energy, and not on its length. The second set of values has scattering in proportion to the density of states, which in doped crystals missed measurements by more, nearly always falling short, and sometimes had the wrong sign.", "The highest power factor is sought among the dopings of 10¹⁷ to 10²¹ per cm³ that give the coefficient the carriers' own sign, and leave the Fermi level within 0.5 eV of the gap.", "Doping only moves the Fermi level in the static crystal's bands, which is crude at 10²¹ per cm³. Phonon drag and polarons are left out, and whether the crystal can be so doped or so heated isn't calculated.", "The remaining notes are on the crystal's structure and ground state.", "In our tests on oxides and fluorides of Cu or Ag that is beyond divalent, the gap in r²SCAN was typically 45 to 65% narrower than HSE06's, which may itself be too wide."], "caution": "Some of these results are doubtful; see the notes after them.", "structure": {"cell": {"a": 10.495, "b": 12.902, "c": 3.695}, "sites": [["Ag", "16b", 0.1175, 0.2035, 0], ["O", "8a", 0, 0, 0.0864], ["O", "16b", 0.0173, 0.3323, 0.1199]], "relaxed_in": "r²SCAN", "starting_structure": "a measured one from the Crystallography Open Database"}, "values": {"net_doping_per_cm3": [1e+18, 1e+19, 1e+20, 1e+21], "seebeck_coefficient_microvolt_per_K": {"300 K": [-573, -377, -195, -56], "600 K": [-669, -471, -277, -104], "900 K": [-719, -521, -324, -140]}, "seebeck_coefficient_with_scattering_by_density_of_states_microvolt_per_K": {"300 K": [-486, -293, -130, -29], "600 K": [-602, -405, -217, -56], "900 K": [-658, -460, -265, -85]}, "seebeck_coefficient_by_axis_microvolt_per_K": {"a": {"300 K": [-581, -385, -201, -56], "600 K": [-674, -475, -280, -106], "900 K": [-723, -525, -328, -144]}, "b": {"300 K": [-555, -359, -179, -58], "600 K": [-658, -460, -267, -100], "900 K": [-712, -514, -318, -138]}, "c": {"300 K": [-578, -382, -200, -56], "600 K": [-672, -474, -279, -104], "900 K": [-720, -521, -324, -138]}}, "conductivity_over_relaxation_time_1e18_per_ohm_m_s": {"300 K": [0.032, 0.32, 3.1, 26], "600 K": [0.028, 0.28, 2.8, 24], "900 K": [0.024, 0.24, 2.4, 21]}, "conductivity_over_relaxation_time_by_axis_1e18_per_ohm_m_s": {"a": {"300 K": [0.036, 0.36, 3.6, 32], "600 K": [0.033, 0.33, 3.3, 29], "900 K": [0.029, 0.29, 2.9, 25]}, "b": {"300 K": [0.026, 0.26, 2.3, 18], "600 K": [0.02, 0.2, 1.9, 16], "900 K": [0.017, 0.17, 1.6, 14]}, "c": {"300 K": [0.034, 0.34, 3.3, 29], "600 K": [0.031, 0.31, 3.0, 27], "900 K": [0.027, 0.27, 2.6, 23]}}, "undoped_seebeck_coefficient_microvolt_per_K": {"900 K": -731}, "undoped_seebeck_coefficient_with_scattering_by_density_of_states_microvolt_per_K": {"900 K": -850}, "undoped_seebeck_coefficient_by_axis_microvolt_per_K": {"a": {"900 K": -742}, "b": {"900 K": -755}, "c": {"900 K": -704}}, "undoped_conductivity_over_relaxation_time_1e18_per_ohm_m_s": {"900 K": 0.00034}, "undoped_conductivity_over_relaxation_time_by_axis_1e18_per_ohm_m_s": {"a": {"900 K": 0.00041}, "b": {"900 K": 0.00023}, "c": {"900 K": 0.00038}}, "undoped_carriers_of_each_sign_per_cm3": {"900 K": 1.2e+16}, "fermi_level_above_the_conduction_band_bottom_eV": {"300 K": [-0.1, -0.04, 0.03, 0.17], "600 K": [-0.27, -0.15, -0.02, 0.16], "900 K": [-0.46, -0.28, -0.1, 0.12]}, "conductivity_mass_in_electron_masses": {"300 K": [0.88, 0.89, 0.92, 1.1], "600 K": [1.0, 1.0, 1.0, 1.2], "900 K": [1.2, 1.2, 1.2, 1.4]}, "seebeck_mass_in_electron_masses": {"300 K": [1.9, 1.9, 2.0, 1.9], "600 K": [2.0, 2.0, 2.0, 1.9], "900 K": [1.9, 1.9, 1.9, 1.8]}, "highest_power_factor_over_relaxation_time_1e10_W_per_m_K2_s": {"300 K": 13, "600 K": 29, "900 K": 42}, "doping_at_that_power_factor_per_cm3": {"300 K": 2e+20, "600 K": 4e+20, "900 K": 7e+20}, "seebeck_coefficient_at_that_power_factor_microvolt_per_K": {"300 K": -135, "600 K": -159, "900 K": -172}, "gap_of_these_bands_eV": 1.71}, "ground_state": {"method": "r²SCAN", "program": "dft", "energy_above_hull_meV_per_atom": 86, "magnetic_order": "none"}, "notes_on_the_results": {"notes": ["The bands are r²SCAN's, corrected by a fit to HSE06's own levels at 54 k-points. Near the edges the fit misses a point that is left out of it by about 17 meV, on average.", "The bands have a gap of 1.71 eV, against a gap of 0.71 eV in r²SCAN with spin–orbit coupling.", "Within 0.3 eV of their bottom, the conduction bands have minima at a point near k = (0.99, 0.6, 0.25) (4 valleys, with one spin) and at a point near k = (1, 0.63, 0.24) (4 valleys, with one spin, 0.03 eV higher). Here k is in the reciprocal axes of the conventional cell. Near the valence band's top the fit misses one of HSE06's own levels by 37 meV. Valleys with a barrier of under 15 meV between them count as one. Where the coupling parts the spins, a valley that is named for a point may lie beside it.", "The undoped values hang on the gap, and the coefficient above all on the assumption that electrons and holes have the same relaxation time. At 900 K they hold only for a perfect crystal, since a real one's defects can outnumber so few carriers. At 900 K the coefficient can be tens of μV/K off, since the sums count no state over 18 kT from the Fermi level. At 300 and 600 K the gap is too wide for the sums to give them."]}, "run_times": {"this_property": ["r²SCAN+SOC single point with band energies, 6 runs (10 atoms, 192 k-points): from 12 s (bands at 12 k-points) to 26 s (bands at 74 k-points) on 16 vCPUs (AMD EPYC), summing to 2.0 min.", "Gaussian-process model of a hybrid's correction to the bands, 4 runs: 1 to 3 s each on 4 vCPUs, summing to 10 s.", "HSE06+SOC single point with band energies, 3 runs (10 atoms, 45 k-points, light settings): from 96 s (bands at 12 k-points) to 2.2 min (bands at 18 k-points) on 16 vCPUs (AMD EPYC), summing to 5.4 min.", "BoltzTraP2, band interpolation and Boltzmann transport (10 atoms, 20 bands, 234 irreducible k-points): 9 s on 4 vCPUs (Intel Xeon).", "BoltzTraP2, band interpolation and search for valleys (10 atoms, 20 bands, 234 irreducible k-points): 5 s on 4 vCPUs (Intel Xeon).", "Together these used 2.0 vCPU-hours."]}}